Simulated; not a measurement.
{"formula": "IrO2", "space_group": "P4_2/mnm", "property": "dilute substitutional solute", "of": {"solute": "Pd"}, "method": {"name": "r²SCAN supercell, relaxed in a fixed cell and corrected for its strain", "program": "dft", "known_error": "In pure non-magnetic metals, plain r²SCAN missed 22 measured heats of solution by 0.13 eV on average and up to 0.5, 32 changes of volume by 0.6 Å³ and up to 3.8, with transition metals' the worst, and 18 bindings with a vacancy by 0.07 eV and up to 0.2, and all three heats at saturation were 0.3 to 0.7 eV too high; no compound was checked."}, "notes": ["One atom of Pd took the place of one of Ir or O in a supercell of 72 atoms that repeats every 9.5 Å, and the atoms were relaxed in the fixed cell. Each of two unlike sites was calculated.", "No site between the atoms was calculated. Each relaxation kept its starting symmetry, so a lower form with less would have been missed. Zero-point motion and the entropy of vibrations are left out.", "The values leave out spin–orbit coupling."], "values": {"replaces": "Ir", "heat_of_solution_from_its_element_eV": 0.86, "chemical_potential_of_the_replaced_atom_for_that_heat_from_its_element_eV": -0.65, "heat_of_solution_at_saturation_eV": 0.93, "change_of_volume_Å3_per_solute_atom": 0.3}, "structure": {"cell": {"a": 4.487, "c": 3.162}, "sites": [["Ir", "2a", 0, 0, 0], ["O", "4f", 0.3087, 0.3087, 0]], "relaxed_in": "r²SCAN", "starting_structure": "a measured one from the Crystallography Open Database"}, "ground_state": {"method": "r²SCAN", "program": "dft", "energy_above_hull_meV_per_atom": 0, "magnetic_order": "none"}, "notes_on_the_results": {"notes": ["Its heat of solution on Ir is 0.86 eV, counted from fcc Pd (space group Fm-3m, ferromagnetic in r²SCAN, unlike the real metal; the moments lower it by about 10 meV per atom). That is for the growth of the host that favours the solute most, with a chemical potential, counted from the element at 0 K, of −0.65 eV for Ir, in equilibrium with O₂ gas at 1000 K and 1 bar. It would be 4.78 eV on O, in the growth that favours each. At saturation the heat on Ir is 0.93 eV, with chemical potentials, counted from the elements at 0 K, of −0.07 eV for Pd and −0.65 eV for Ir, in equilibrium with O₂ gas at 1000 K and 1 bar and solid PdO from the Materials Project. The higher that is, the less dissolves.", "Relaxing moves the nearest atoms: 6 O by 0.03 Å outwards on average. By the cell's stress and the host's bulk modulus, each atom of Pd would swell the crystal by 0.3 Å³, or 3% of a mean atom's volume. The Pd has next to no moment."]}, "run_times": {"this_property": ["Choice of a supercell: 2 s on 16 vCPUs (AMD EPYC).", "r²SCAN single point, 7 runs: from 12 s (6 atoms, 2,160 k-points) to 5.5 min (72 atoms, 180 k-points) on 16 vCPUs (AMD EPYC), summing to 13 min.", "r²SCAN relaxation in a fixed cell, 4 runs (72 atoms, 3×3×3 k-mesh): from 36 s (4 steps) to 2.6 min (9 steps) on 16 vCPUs (AMD EPYC), summing to 5.3 min.", "Together these used 4.8 vCPU-hours.", "Its runs, timed or not, include those on the perfect crystal, but not any shared ones behind its elements' energies and its competing phases."]}}